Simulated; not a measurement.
{"formula": "TaZn2", "space_group": "P6_3/mmc", "property": "plasma frequency and Fermi velocity", "method": {"name": "r²SCAN", "program": "The DFT code and BoltzTraP2 26.3.1", "known_error": "In our tests on 28 metals, its plasma frequencies missed the measured ones by 13% in the median and were mostly too high, most of all in the magnets Fe and FeSn, at 1.7 and 2.6 times the measured."}, "notes": ["BoltzTraP2 interpolated the bands from 160 irreducible k-points. The sums over the Fermi surface are at 300 K, without spin–orbit coupling. The plasma frequency is Drude's, unscreened. All electrons are taken to have one mean free path λ, which isn't calculated. Correlations that make electrons heavier are left out."], "structure": {"cell": {"a": 4.994, "c": 16.161}, "sites": [["Ta", "4e", 0, 0, 0.0913], ["Ta", "4f", "1/3", "2/3", 0.1565], ["Zn", "4f", "1/3", "2/3", 0.6268], ["Zn", "6g", 0.5, 0, 0], ["Zn", "6h", 0.8392, 0.6784, 0.25]], "relaxed_in": "r²SCAN", "starting_structure": "a calculated one from the Materials Project"}, "values": {"plasma_frequency_eV": 2.77, "rms_fermi_velocity_1e5_m_per_s": 3.92, "resistivity_times_mean_free_path_1e-16_ohm_m2": 27.4, "lowest_plasma_frequency_eV": 2.69, "highest_plasma_frequency_eV": 2.94, "resistivity_times_mean_free_path_along_best_axis_1e-16_ohm_m2": 23.9, "resistivity_times_mean_free_path_along_worst_axis_1e-16_ohm_m2": 29.6}, "ground_state": {"method": "r²SCAN", "program": "dft", "energy_above_hull_meV_per_atom": 0, "magnetic_order": "none"}, "notes_on_the_results": {"notes": ["The plasma frequency is 2.69 eV in the ab plane and 2.94 along c, with a root mean square of 2.77. On their own k-mesh, these sums have 0.28 states per eV and atom at the Fermi level.", "The resistivity times λ is 29.6 × 10⁻¹⁶ Ω m² in the ab plane and 23.9 along c, with a harmonic mean of 27.4."]}, "run_times": {"this_property": ["r²SCAN single point with band energies, 5 runs (24 atoms, 192 k-points): from 16 s (bands at 28 k-points) to 2.4 min (bands at 320 k-points) on 16 vCPUs (AMD EPYC), summing to 4.2 min.", "BoltzTraP2, band interpolation and Boltzmann transport, 3 runs (24 atoms): from 3 s (13 bands, 28 irreducible k-points) to 3 s (14 bands, 160 irreducible k-points) on 4 vCPUs (AMD EPYC), summing to 9 s.", "Together these used 68 vCPU-minutes."]}}